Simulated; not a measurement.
{"formula": "Sr5Zn2Bi", "space_group": "I4/mcm", "property": "plasma frequency and Fermi velocity", "method": {"name": "r²SCAN", "program": "The DFT code and BoltzTraP2 26.3.1", "known_error": "In our tests on 28 metals, its plasma frequencies missed the measured ones by 13% in the median and were mostly too high, most of all in the magnets Fe and FeSn, at 1.7 and 2.6 times the measured."}, "notes": ["BoltzTraP2 interpolated the bands from 625 irreducible k-points. The sums over the Fermi surface are at 300 K, without spin–orbit coupling. The plasma frequency is Drude's, unscreened. All electrons are taken to have one mean free path λ, which isn't calculated. Correlations that make electrons heavier are left out.", "These are the figures of the magnetic order that is given, and can change much with that order.", "The remaining notes are on the crystal's structure and ground state.", "r²SCAN can give a metal moments that are too large, or that the real one lacks, and can choose the wrong order."], "caution": "The crystal's structure or ground state is in some doubt; see the notes after the results.", "structure": {"cell": {"a": 8.464, "c": 16.22}, "sites": [["Sr", "4c", 0, 0, 0], ["Sr", "16l", 0.1715, 0.6715, 0.1434], ["Zn", "8h", 0.3919, 0.8919, 0], ["Bi", "4a", 0, 0, 0.25]], "relaxed_in": "r²SCAN", "starting_structure": "a calculated one from the Alexandria database"}, "values": {"plasma_frequency_eV": 2.13, "rms_fermi_velocity_1e5_m_per_s": 2.9, "resistivity_times_mean_free_path_1e-16_ohm_m2": 36.1, "lowest_plasma_frequency_eV": 1.5, "highest_plasma_frequency_eV": 2.38, "resistivity_times_mean_free_path_along_best_axis_1e-16_ohm_m2": 31.0, "resistivity_times_mean_free_path_along_worst_axis_1e-16_ohm_m2": 54.2, "spin_polarisation_of_current_percent": -15}, "ground_state": {"method": "r²SCAN", "program": "dft", "energy_above_hull_meV_per_atom": 24, "magnetic_order": "ferromagnetic", "kind_of_order_is_decided_in_this_method": false}, "notes_on_the_results": {"notes": ["The plasma frequency is 2.38 eV in the ab plane and 1.50 along c, with a root mean square of 2.13.", "The resistivity times λ is 31.0 × 10⁻¹⁶ Ω m² in the ab plane and 54.2 along c, with a harmonic mean of 36.1.", "The mean plasma frequency is 1.39 eV for the majority spin and 1.61 eV for the minority spin, which add in squares. In these sums the two spins have 0.55 and 0.20 states per eV and atom, with root-mean-square velocities of 2.21 and 4.29 × 10⁵ m/s. With one relaxation time, the current's spin polarisation is 15%, in favour of the minority spin.", "The remaining notes are on the crystal's structure and ground state.", "The magnetic order is undecided, since the lowest states are too close to rank with confidence."]}, "run_times": {"this_property": ["r²SCAN single point with band energies, 9 runs (16 atoms, 147 k-points, spin-polarised): from 25 s (bands at 20 k-points) to 4.8 min (bands at 625 k-points) on 16 vCPUs, summing to 16 min.", "BoltzTraP2, band interpolation and Boltzmann transport, 5 runs (16 atoms, 16 bands): from 3 s (46 irreducible k-points) to 12 s (625 irreducible k-points) on 4 vCPUs (Intel Xeon), summing to 27 s.", "Together these used 4.4 vCPU-hours."]}}